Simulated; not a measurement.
{"formula": "Al2SnCl8", "space_group": "C2/c", "property": "electric field gradients and quadrupole couplings", "method": {"name": "r²SCAN+rVV10", "program": "dft", "known_error": "In our tests on 74 crystals, 83 quadrupole couplings of various elements lay typically 10% from the measured ones, and within 25% four times in five, though small ones can be far off."}, "notes": ["The gradients are for atoms at rest. Vzz is the tensor's principal value of largest size. A coupling is the size of eQVzz/h, for the isotope's tabulated quadrupole moment Q (Stone, IAEA, INDC(NDS)-0833, 2021). A site's number counts its element's sites in the structure's order.", "Spin–orbit coupling is left out, which can move the gradients at and beside Sn. In our tests it moved some heavy elements' by next to nothing, and Bi's in Bi₂Se₃ by over half.", "The remaining notes are on the crystal's structure and ground state.", "The gap of a halide in r²SCAN+rVV10 is typically 25 to 35% too narrow, by our tests.", "With spin–orbit coupling a gap in r²SCAN+rVV10 is usually too narrow, so it needn't be nearer the real one than the gap without."], "caution": "Some of these results are doubtful; see the notes after them.", "structure": {"cell": {"a": 19.161, "b": 6.943, "c": 12.338, "beta": 132.13}, "sites": [["Al", "8f", 0.0977, 0.22, 0.1819], ["Sn", "4e", 0, 0.6074, 0.25], ["Cl", "8f", 0.0482, 0.3014, 0.4462], ["Cl", "8f", 0.1346, 0.2203, 0.0523], ["Cl", "8f", 0.1248, 0.0576, 0.7756], ["Cl", "8f", 0.1727, 0.4451, 0.3443]], "relaxed_in": "r²SCAN+rVV10", "starting_structure": "a calculated one from the Alexandria database"}, "values": {"sites": {"Al": {"Vzz_1e21_V_per_m2": 1.01, "asymmetry": 0.41, "isotope": "27Al", "quadrupole_coupling_size_MHz": 3.58, "highest_NQR_line_MHz": 1.04}, "Sn": {"Vzz_1e21_V_per_m2": 2.16, "asymmetry": 0.06}, "Cl1": {"Vzz_1e21_V_per_m2": -8.86, "asymmetry": 0.92, "Vzz_axis": "at 90° to its shortest bond (to Al)", "isotope": "35Cl", "quadrupole_coupling_size_MHz": 17.5, "highest_NQR_line_MHz": 9.89}, "Cl2": {"Vzz_1e21_V_per_m2": 11.8, "asymmetry": 0.5, "Vzz_axis": "towards a neighbouring Al", "isotope": "35Cl", "quadrupole_coupling_size_MHz": 23.4, "highest_NQR_line_MHz": 12.2}, "Cl3": {"Vzz_1e21_V_per_m2": 12.8, "asymmetry": 0.27, "Vzz_axis": "towards a neighbouring Al", "isotope": "35Cl", "quadrupole_coupling_size_MHz": 25.2, "highest_NQR_line_MHz": 12.8}, "Cl4": {"Vzz_1e21_V_per_m2": -9.63, "asymmetry": 0.95, "Vzz_axis": "at 90° to its shortest bond (to Al)", "isotope": "35Cl", "quadrupole_coupling_size_MHz": 19.0, "highest_NQR_line_MHz": 10.9}}}, "ground_state": {"method": "r²SCAN+rVV10", "program": "dft", "energy_above_hull_meV_per_atom": 10, "magnetic_order": "none"}, "notes_on_the_results": {"notes": ["By Löwdin's projections, Cl2's p orbital along the axis of Vzz holds 1.68 electrons, and the two across it 1.88 each on average; Cl3's p orbital along the axis of Vzz holds 1.68 electrons, and the two across it 1.90 each on average; Cl4's p orbital along the axis of Vzz holds 1.91 electrons, and the two across it 1.75 each on average. These counts move charge from anions to cations, so they compare only between sites with like neighbours, and to about 0.03 electron. In our tests such counts followed large changes of a gradient, but not always those of about 10%.", "Where the asymmetry is near 1, Vzz's sign and axis say little."]}, "run_times": {"this_property": ["r²SCAN+rVV10 single point with electric field gradients (22 atoms, 72 k-points): 16 s on 16 vCPUs (Intel Xeon).", "r²SCAN+rVV10 single point (22 atoms, 72 k-points): 30 s on 16 vCPUs (Intel Xeon).", "Together these used 12 vCPU-minutes."]}}